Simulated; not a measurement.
{"reaction": "VF4 + H2O → VF3(OH) + HF", "what": "Exchange of F in vanadium tetrafluoride with H2O, in the gas", "ligands": {"OH": "hydroxo"}, "about": "Each species is calculated as one uncharged molecule in vacuum, in its lowest form found, whatever its form in a real solid, liquid or vapour. Molecules are chosen to fill series, and some have never been made.", "series": ["Exchange of F in MF4 with H2O, in the gas", "Exchange of X in VX4 with H2O, in the gas"], "method": {"program": "The DFT code, in Gaussian basis sets, with all electrons and scalar relativity (X2C).", "structures": "Shapes, conformers and spins were searched with the learned potential OrbMol-v2. The lowest few of each spin were then relaxed in PBE0-D3(BJ), which also gave the harmonic vibrations. That used x2c-TZVPPall on C and H, and the energies' basis on other atoms.", "energies": "Single points on those structures, each with a search for lower electronic states, in x2c-TZVPPall (quadruple zeta from K on) with added diffuse functions, and with no counterpoise correction. Open shells are unrestricted, and so is a singlet where that lowers it. Each species has the spin that is lowest in ωB97M-V, which is the main method. ωB97M(2) is a double hybrid. Its second-order term can fail badly for a partly filled d shell, above all in the first row.", "CCSD(T)": "On restricted Hartree–Fock orbitals, in x2c-TZVPPall, plus MP2's change on going to x2c-QZVPPall with added diffuse functions. Hf to Hg instead have cc-pwCVTZ-PP and cc-pwCVQZ-PP, with core potentials. The valence is correlated, with any shells just under it, and the rest is frozen. It isn't extrapolated to a complete basis.", "thermal_terms": "An ideal gas at 1 bar, of rigid rotors with PBE0-D3(BJ)'s unscaled harmonic vibrations. The entropy of modes under about 100 cm⁻¹ is damped by Grimme's formula. Only one conformer counts, so entropies and free energies of floppy molecules are rough. All the methods share these terms, and the spin–orbit shift.", "charges_and_bond_orders": "Intrinsic charges and spin populations come from the DFT code's own form of intrinsic atomic orbitals, and bond orders are Wiberg–Mayer indices in similar orbitals.", "spin_orbit_coupling": "Only degenerate radicals' first-order lowering is counted, from their PBE0 orbitals, or for a free atom from the DFT code's built-in PBE atom."}, "check_against_measurements": "This reaction counts as unchecked, as the check had too few cases like it. On 30 measured exchange enthalpies (nearly all the mean, per ligand, of replacing all of a centre's halides, methyls or hydrides with HF or water), ωB97M-V is off by a mean of 5 kJ/mol (11%), and passes the marks that were set beforehand.", "check_of_the_search": "Of 139 random reactions that were searched again, with 2.5 times the effort and other random starts, 0 of 263 species and 2 of 32 saddles came out over 4 kJ/mol lower. The largest fall in a barrier was 41 kJ/mol (13%). The reaction enthalpies moved by a mean of 0.1 kJ/mol (0.04%). That leaves out 1 whose repeat hadn't ended.", "products_less_reactants": {"enthalpy_at_298_K_kJ_per_mol": {"ωB97M-V": 22.7, "PBE0-D3(BJ)": 20.1, "r²SCAN-D4": 23.7, "ωB97M(2)": 21.3, "CCSD(T)": 13.9}, "agreement": "The 5 values agree on its sign. They span 10 kJ/mol, or 43% of ωB97M-V's.", "its_parts_kJ_per_mol": {"ωB97M-V electronic energy": 25.5, "spin–orbit shift": 0.0, "PBE0-D3(BJ) zero-point energy": -2.9, "heating to 298 K": 0.1}, "PBE0-D3(BJ)_entropy_at_298_K_J_per_mol_K": 3, "ωB97M-V_Gibbs_energy_at_1_bar_kJ_per_mol": {"298 K": 22, "500 K": 21, "700 K": 19}, "D3(BJ)_dispersion's_part_of_PBE0's_value_kJ_per_mol": -1.3}, "barrier": {"path": "One step, in the reactant's spin, in which one molecule of the co-reactant binds to the centre, and passes a hydrogen to the leaving ligand's donor atom. No other mechanism was searched, and one may be faster. Any complex of the two reactants isn't calculated here. Where a Lewis acid meets a base such as NH3 or H2O, the barrier from their complex can be higher by 100 kJ/mol or more.", "search": "It's the lowest found in 16 tries with the learned potential OrbMol-v2, refined in PBE0-D3(BJ). It was followed downhill to both sides in PBE0-D3(BJ) too.", "check_against_measurements": "This kind of step is unchecked, as the check had no such case. A check on 9 measured activation energies (of β-hydride elimination from alkyls of B, Al and Ga, and of the decay of SiH4, Si2H6 and GeH4) missed its marks, as only 5 gave a saddle in PBE0. With ωB97M-V added for such saddles, 9 of the same cases give one, and ωB97M-V is off by a mean of 10 kJ/mol (6.3%), and most on Si2H6, whose saddle lies under its products. Its changes between like molecules are 83% off, and too few are clear for a verdict.", "notes": ["In enthalpy the saddle lies below the separate products, so parting those takes more than this barrier."], "from_the_separate_reactants_to_the_saddle_without_tunnelling": {"enthalpy_at_298_K_kJ_per_mol": {"ωB97M-V": 20.8, "PBE0-D3(BJ)": 17.6, "r²SCAN-D4": 7.7, "ωB97M(2)": 22.4, "CCSD(T)": 17.7}, "agreement": "The 5 values agree on its sign. They span 15 kJ/mol, or 71% of ωB97M-V's.", "its_parts_kJ_per_mol": {"ωB97M-V electronic energy": 27.0, "spin–orbit shift": 0.0, "PBE0-D3(BJ) zero-point energy": 0.7, "heating to 298 K": -6.9}, "PBE0-D3(BJ)_entropy_at_298_K_J_per_mol_K": -152, "ωB97M-V_Gibbs_energy_at_1_bar_kJ_per_mol": {"298 K": 66, "500 K": 96, "700 K": 126}, "D3(BJ)_dispersion's_part_of_PBE0's_value_kJ_per_mol": -5.1}, "saddle_in_PBE0-D3(BJ)": {"imaginary_wavenumber_cm⁻¹": 806, "breaking": [{"bond": "O–H", "length_Å": 1.167, "order": 0.45}, {"bond": "V–F", "length_Å": 2.028, "order": 0.31}], "forming": [{"bond": "F–H", "length_Å": 1.188, "order": 0.34}, {"bond": "V–O", "length_Å": 1.9, "order": 0.6}], "moving_hydrogen's_intrinsic_charge_e": 0.43, "centre's_intrinsic_charge_e": 1.78, "atoms_Å": "V 0.000 0.000 0.000; F 1.503 -1.206 -0.630; F 1.056 1.246 0.479; F -0.525 -1.279 1.010; F -1.503 0.896 0.073; O -0.056 -0.313 -1.873; H 0.839 -1.009 -1.595; H -0.833 -0.541 -2.387"}}, "rates": {"method": "Transition-state theory for this one path, with no tunnelling or recrossing, for a free precursor molecule in 100 Pa of the co-reactant. It's capped where the step or its reverse would outrun the collisions of hard spheres 5 Å across. Where the two bind by over about 90 kJ/mol, most of the precursor can be held as their complex, and reacts more slowly than this. It's the forward rate alone, in the high-pressure limit, so a small molecule at a reactor's pressure can be far slower, and a surface far faster. The rates aren't checked against measurements, and an error of 10 kJ/mol changes one 8-fold at 300 °C. The methods share their entropies, whose error can be tenfold too, and isn't in the spread.", "200 °C": {"log10_of_the_rate_per_s": {"ωB97M-V": -0.2, "PBE0-D3(BJ)": 0.1, "r²SCAN-D4": 1.2, "ωB97M(2)": -0.4, "CCSD(T)": 0.1}, "spread_across_methods_in_powers_of_ten": 1.6, "in_ωB97M-V": {"set_by": "the saddle", "ΔH_kJ_per_mol": 21, "log10_of_the_prefactor_of_exp(−ΔH/RT)_per_s": 2.1}}, "300 °C": {"log10_of_the_rate_per_s": {"ωB97M-V": 0.3, "PBE0-D3(BJ)": 0.6, "r²SCAN-D4": 1.5, "ωB97M(2)": 0.2, "CCSD(T)": 0.6}, "spread_across_methods_in_powers_of_ten": 1.3, "in_ωB97M-V": {"set_by": "the saddle", "ΔH_kJ_per_mol": 21, "log10_of_the_prefactor_of_exp(−ΔH/RT)_per_s": 2.2}}, "400 °C": {"log10_of_the_rate_per_s": {"ωB97M-V": 0.7, "PBE0-D3(BJ)": 0.9, "r²SCAN-D4": 1.7, "ωB97M(2)": 0.5, "CCSD(T)": 0.9}, "spread_across_methods_in_powers_of_ten": 1.1, "in_ωB97M-V": {"set_by": "the saddle", "ΔH_kJ_per_mol": 22, "log10_of_the_prefactor_of_exp(−ΔH/RT)_per_s": 2.4}}}, "species": [{"species": "VF4", "name": "vanadium tetrafluoride", "formula": "F4V", "spin": "doublet", "⟨S²⟩_in_ωB97M-V": 0.753, "starts_relaxed": {"by the learned potential": 16, "by DFT, until clearly higher": 5}, "in_PBE0-D3(BJ)": {"bonds_to_the_centre": [{"ligand": "F", "count": 4, "distances_Å": {"V–F": 1.717}, "bond_order": 0.88, "relaxed_force_constant_N_per_m": 491, "ligand's_intrinsic_charge_e": -0.45}], "angles_degrees": {"F–V–F": [106, 117]}, "centre's_charge_e": {"intrinsic": 1.8, "Bader": 2.37}, "centre's_intrinsic_spin_population": 0.94, "dipole_moment_D": 0.0, "highest_filled_level_eV": -8.68, "orbital_gap_eV": 4.17, "zero_point_energy_kJ_per_mol": 23.6, "entropy_at_298_K_J_per_mol_K": 330, "strongest_harmonic_infrared_bands_[cm⁻¹,km/mol]": [[174, 41], [217, 33], [746, 222], [822, 489]], "atoms_Å": "V 0.000 0.000 0.000; F 0.573 -1.396 -0.818; F 0.864 1.461 -0.256; F 0.146 -0.344 1.676; F -1.583 0.279 -0.602"}}, {"species": "H2O", "name": "water", "formula": "H2O", "smiles": "O", "spin": "singlet"}, {"species": "VF3(OH)", "name": "trifluoro(hydroxo)vanadium", "formula": "HF3OV", "spin": "doublet", "⟨S²⟩_in_ωB97M-V": 0.754, "starts_relaxed": {"by the learned potential": 24, "by DFT, until clearly higher": 6}, "in_PBE0-D3(BJ)": {"bonds_to_the_centre": [{"ligand": "F", "count": 3, "distances_Å": {"V–F": 1.723}, "bond_order": 0.84, "relaxed_force_constant_N_per_m": 454, "ligand's_intrinsic_charge_e": -0.47}, {"ligand": "OH", "count": 1, "distances_Å": {"V–O": 1.749}, "bond_order": 1.07, "relaxed_force_constant_N_per_m": 446, "ligand's_intrinsic_charge_e": -0.32}], "angles_degrees": {"F–V–F": [106, 121], "F–V–O": [107, 110]}, "centre's_charge_e": {"intrinsic": 1.74, "Bader": 2.31}, "centre's_intrinsic_spin_population": 0.97, "dipole_moment_D": 1.68, "highest_filled_level_eV": -8.17, "orbital_gap_eV": 4.36, "zero_point_energy_kJ_per_mol": 52.6, "entropy_at_298_K_J_per_mol_K": 348, "strongest_harmonic_infrared_bands_[cm⁻¹,km/mol]": [[292, 59], [705, 155], [766, 227], [808, 445], [3848, 153]], "atoms_Å": "V 0.000 0.000 0.000; F 1.489 0.467 0.729; F -0.878 1.463 -0.301; F -1.088 -1.060 0.813; O 0.408 -0.770 -1.517; H 0.148 -0.367 -2.352"}}, {"species": "HF", "name": "hydrogen fluoride", "formula": "HF", "smiles": "F", "spin": "singlet"}], "run_times": ["search over shapes, conformers and spins, with the learned potential OrbMol-v2, 4 runs (2 to 6 atoms): 10 to 37 s each on 4 vCPUs (AMD EPYC).", "PBE0-D3(BJ) relaxations and vibrations, in the DFT code, 4 runs (2 to 6 atoms): 4 to 838 s each on 4 vCPUs (AMD EPYC).", "single points in four functionals, with PBE0's charges and bond orders, in the DFT code, 5 runs (2 to 8 atoms): 9 to 205 s each on 4 vCPUs (AMD EPYC).", "CCSD(T) in a triple-zeta basis, and MP2 in a quadruple-zeta one, in the DFT code, 3 runs (5 to 8 atoms): 217 to 1,023 s each on 8 vCPUs (AMD EPYC).", "CCSD(T) in a triple-zeta basis, and MP2 in a quadruple-zeta one, in the DFT code, 2 runs (2 to 3 atoms): 3 s each on 4 vCPUs (AMD EPYC).", "search for the saddle point, with the learned potential OrbMol-v2 (8 atoms): 88 s on 4 vCPUs (AMD EPYC).", "PBE0-D3(BJ) saddle search and vibrations, in the DFT code (8 atoms): 756 s on 4 vCPUs (AMD EPYC)."]}